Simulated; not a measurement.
{"series": "Capture at the (+1/0) level of F_O in crystalline InGaZnO₄, with Ga and Zn ordered in rows, alone and with a neighbouring defect", "what_changes": "the neighbour", "about": "These values are gathered from the members' own records, and the series may have further members that aren't given here. A pair of members is compared in the methods that have both. The methods disagree on it if two put it in opposite orders, each by more than any stated margin, and it's otherwise too close to tell if one is within that margin. Signs are counted likewise. A percentage is null where the mean size is within the margin. Agreement between methods doesn't show that they're right.", "quantities": [{"quantity": "the level above the valence band, in eV", "methods_and_checks": ["DFT, in supercells of 120 to 224 sites, with the screened hybrid HSE06, r²SCAN with 1/ε∞ of exact exchange (DD-r²SCAN), the middle-range hybrid HISS and plain r²SCAN. Each has its own band edges and its own curves, along the line between the two charges' minima. A small v is a vacancy. HSE06's levels passed their lab check, missing 55 measured ones, mostly in Si, Ge and GaN, by 0.13 eV on average (10% of the gap), while HISS's and r²SCAN's failed it. HSE06's differences within a host missed by 0.14 eV, nearly their own mean size, its only three in oxides were about 0.4 eV too shallow, and no gate oxide or silicon nitride was checked."], "members": [{"member": "F_O–F_i", "note": "It lies on site 1 of O's 4 kinds (2 Ga and 2 Zn at a mean 1.99 Å in the crystal). It's outside the gap in r²SCAN.", "HSE06": 0.5, "DD-r²SCAN": 1.07, "HISS": 0.91}, {"member": "F_O–Sn_Ga", "note": "It lies on site 1 of O's 4 kinds (2 Ga and 2 Zn at a mean 1.99 Å in the crystal). +1 is never the stable charge. Its own record has further notes. In F_O–Sn_Ga(0), F has left its site.", "HSE06": 2.38, "DD-r²SCAN": 2.93, "HISS": 2.96}], "agreement": {"margin": 0.03, "all methods": {"on_each_member's_sign": {"agree": 2, "disagree": 0}, "on_each_pair's_order": {"agree": 1, "disagree": 0}}, "DD-r²SCAN against HSE06": {"on_each_member's_sign": {"agree": 2, "disagree": 0}, "on_each_pair's_order": {"agree": 1, "disagree": 0}, "mean_difference": 0.56, "mean_absolute_difference_as_percent_of_the_mean_size": 38.9, "mean_absolute_difference_in_changes_between_members_as_percent_of_their_mean_size": 1.1}, "HISS against HSE06": {"on_each_member's_sign": {"agree": 2, "disagree": 0}, "on_each_pair's_order": {"agree": 1, "disagree": 0}, "mean_difference": 0.495, "mean_absolute_difference_as_percent_of_the_mean_size": 34.4, "mean_absolute_difference_in_changes_between_members_as_percent_of_their_mean_size": 9.0}}}, {"quantity": "the mean of the two charges' relaxation energies, in eV", "methods_and_checks": ["DFT, in supercells of 120 to 224 sites, with the screened hybrid HSE06, r²SCAN with 1/ε∞ of exact exchange (DD-r²SCAN), the middle-range hybrid HISS and plain r²SCAN. Each has its own band edges and its own curves, along the line between the two charges' minima. A small v is a vacancy. These missed their lab check: 20 in HSE06, mostly in GaN, were too large by 0.17 eV on average (53% of their mean), as an offset and not a factor, though changes within a host were good to 28%."], "members": [{"member": "F_O–F_i", "note": "It lies on site 1 of O's 4 kinds (2 Ga and 2 Zn at a mean 1.99 Å in the crystal). HSE06's and DD-r²SCAN's rest on an extended curve.", "HSE06": 1.3, "DD-r²SCAN": 1.46, "HISS": 1.54}, {"member": "F_O–Sn_Ga", "note": "It lies on site 1 of O's 4 kinds (2 Ga and 2 Zn at a mean 1.99 Å in the crystal). +1 is never the stable charge. Its own record has further notes. In F_O–Sn_Ga(0), F has left its site. HSE06's rests on an extended curve.", "HSE06": 1.31, "DD-r²SCAN": 1.34, "HISS": 1.42}], "agreement": {"margin": 0.03, "all methods": {"on_each_member's_sign": {"agree": 2, "disagree": 0}, "on_each_pair's_order": {"agree": 0, "disagree": 0, "too_close_to_tell": 1}}, "DD-r²SCAN against HSE06": {"on_each_member's_sign": {"agree": 2, "disagree": 0}, "on_each_pair's_order": {"agree": 0, "disagree": 0, "too_close_to_tell": 1}, "mean_difference": 0.095, "mean_absolute_difference_as_percent_of_the_mean_size": 7.3, "mean_absolute_difference_in_changes_between_members_as_percent_of_their_mean_size": null}, "HISS against HSE06": {"on_each_member's_sign": {"agree": 2, "disagree": 0}, "on_each_pair's_order": {"agree": 0, "disagree": 0, "too_close_to_tell": 1}, "mean_difference": 0.175, "mean_absolute_difference_as_percent_of_the_mean_size": 13.4, "mean_absolute_difference_in_changes_between_members_as_percent_of_their_mean_size": null}}}, {"quantity": "the classical barrier to capturing an electron, in eV, where the level is in the gap and the curves give one under 2.5", "methods_and_checks": ["DFT, in supercells of 120 to 224 sites, with the screened hybrid HSE06, r²SCAN with 1/ε∞ of exact exchange (DD-r²SCAN), the middle-range hybrid HISS and plain r²SCAN. Each has its own band edges and its own curves, along the line between the two charges' minima. A small v is a vacancy. These missed their lab check: half of 16 in HSE06 were 0.12 to 2.3 eV where the measured activation energy is under 0.09, so a high one doesn't show that the real capture is slow."], "members": [{"member": "F_O–F_i", "note": "It lies on site 1 of O's 4 kinds (2 Ga and 2 Zn at a mean 1.99 Å in the crystal)."}, {"member": "F_O–Sn_Ga", "note": "It lies on site 1 of O's 4 kinds (2 Ga and 2 Zn at a mean 1.99 Å in the crystal). +1 is never the stable charge. Its own record has further notes. In F_O–Sn_Ga(0), F has left its site.", "DD-r²SCAN": 0.01, "HISS": 0.02}]}, {"quantity": "the classical barrier to capturing a hole, in eV, where the level is in the gap and the curves give one under 2.5", "methods_and_checks": ["DFT, in supercells of 120 to 224 sites, with the screened hybrid HSE06, r²SCAN with 1/ε∞ of exact exchange (DD-r²SCAN), the middle-range hybrid HISS and plain r²SCAN. Each has its own band edges and its own curves, along the line between the two charges' minima. A small v is a vacancy. These missed their lab check: half of 16 in HSE06 were 0.12 to 2.3 eV where the measured activation energy is under 0.09, so a high one doesn't show that the real capture is slow."], "members": [{"member": "F_O–F_i", "note": "It lies on site 1 of O's 4 kinds (2 Ga and 2 Zn at a mean 1.99 Å in the crystal). HSE06's and DD-r²SCAN's rest on an extended curve.", "HSE06": 0.09, "DD-r²SCAN": 0.0, "HISS": 0.04}, {"member": "F_O–Sn_Ga", "note": "It lies on site 1 of O's 4 kinds (2 Ga and 2 Zn at a mean 1.99 Å in the crystal). +1 is never the stable charge. Its own record has further notes. In F_O–Sn_Ga(0), F has left its site."}]}]}